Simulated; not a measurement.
{"formula": "RaLuF5", "space_group": "C2/c", "property": "band gap", "method": {"name": "HSE06, without phonons or spin–orbit coupling, but for the values that name the coupling", "program": "dft"}, "notes": ["The change that spin–orbit coupling makes to the gap is from HSE06 made self-consistent with it.", "The remaining notes are on the crystal's structure and ground state.", "Nearly all the compounds of Ra from which the hull is built are copies of like elements' compounds, so a missing competing phase is likelier than usual.", "r²SCAN puts Lu's filled 4f levels above fluorine's 2p band, so a fluoride's gap can be too narrow in r²SCAN. In our tests two Lu fluorides' gaps lay 1.2 to 1.3 eV under those with Y in place of Lu, against 0.2 to 0.3 in HSE06."], "values": {"band_gap_eV": 9.01, "gap_type": "direct", "valence_top_at": "Γ", "conduction_bottom_at": "Γ", "least_direct_gap_eV": 9.01, "band_gap_with_spin_orbit_eV": 8.91, "gap_type_with_spin_orbit": "indirect, but nearly direct", "least_direct_gap_with_spin_orbit_eV": 8.93}, "structure": {"cell": {"a": 4.479, "b": 16.232, "c": 5.894, "beta": 92.21}, "sites": [["Ra", "4e", 0, 0.1696, 0.25], ["Lu", "4e", 0, 0.4281, 0.25], ["F", "4e", 0, 0.8861, 0.25], ["F", "8f", 0.0122, 0.3211, 0.0186], ["F", "8f", 0.2234, 0.469, 0.5861]], "relaxed_in": "r²SCAN", "starting_structure": "a guess, made by putting other elements into another crystal's structure, with its cell estimated from like compounds, by learned potentials and a fit to DFT's volumes"}, "ground_state": {"method": "r²SCAN", "program": "dft", "energy_above_hull_meV_per_atom": 13, "band_gap_eV": 7.31, "band_gap_with_spin_orbit_eV": 6.76, "magnetic_order": "none"}, "notes_on_the_results": {"on_the_method": {"known_error": "In our tests on 19 halides to which it gave over 6 eV, HSE06 was 2 eV narrower than the measured gap on average."}}, "run_times": {"this_property": ["HSE06 single point with band energies, 2 runs (14 atoms, 36 k-points): 21 s (bands at 1 k-point) and 30 s (bands at 5 k-points) on 16 vCPUs (Intel Xeon).", "HSE06+SOC single point with band energies (14 atoms, 36 k-points, bands at 1 k-point): 14 min on 32 vCPUs (Intel Xeon).", "Together these used 7.9 vCPU-hours."]}}